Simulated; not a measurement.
{"fragment": "RuF5", "formula": "RuF5", "covered_by": "Al*, 16 in the cell, or 14.9 a nm²", "face": "RuAl(100)", "about": "Part of a network of reactions for the thermal atomic layer deposition of RuAl on itself. The slab was cut from the crystal at rev-vdW-DF2's lattice (a = 2.993 Å), and is 8.8 Å thick, with its lowest 57% of atoms held and Al outermost. In rev-vdW-DF2 it had the lowest surface energy of 8 endings of 5 low-index faces that aren't polar, each in its smallest cell, at chemical potentials midway between those of the film's equilibria with its two neighbouring solids. In rev-vdW-DF2's tests of this slab with Cl, CO and an adatom, a finer k-mesh than the energies' moved an energy of adsorption by up to 0.02 eV (0.9%), a wider cell (where the site was the same) by 0.02 eV (0.9%), and more held layers by 0.02 eV (1.2%), where the percentages are of those energies' mean size.", "method": "Plane-wave PAW DFT in our DFT code. rev-vdW-DF2 made the structures and vibrations, from starts that learned potentials proposed, and r²SCAN+rVV10, optB88-vdW and RPBE are single points on those structures. optB88-vdW is close kin to rev-vdW-DF2, so their agreement shows little. RPBE has no dispersion, so it binds large fragments too weakly, to the slab and to each other. A star marks what is adsorbed. Energies are electronic, with no zero-point energy unless they say so. PET-MAD ran with D3 dispersion. The slab is Al48Ru36, with its lowest 48 atoms held, in a cell of 1.07 nm² by 27.5 Å, with a dipole correction. Its k-mesh is 2×2 shifted for structures and 3×3 for energies, which are extrapolated from a Gaussian smearing of 0.2 eV. Each energy had a search for lower electronic states. rev-vdW-DF2's also tested for a magnet, and the other methods have spin only where it found one. In a bond or a structure the slab's atoms are marked (s) and the layer's (l), and z is from the slab's highest atom under the layer alone. Atoms count as bonded within 1.22 times the sum of their covalent radii plus 0.1 Å, and hollows of different stacking aren't told apart. Wavenumbers are with the slab held still, so by the reduced mass the stretch of a bond to one of its atoms is too low, by up to about half where that atom is much the lighter. The layer is held still too, so the stretch of a heavy atom's bond to one of its light atoms can be several times too low. The layer serves as the surface. Its atoms stay near their places in the lowest arrangement found in which all touch the slab, and none of the slab's moves by over about 1.8 Å. Each energy is taken against that layer alone. Whatever the equation names is added to the whole layer. Whether such a layer would form, or last at a process's temperature, isn't tested here.", "the_layer_alone_in_rev-vdW-DF2": {"copies_by_their_bonds": {"Al to 4 Al and 1 Ru": 8, "Al to 4 Al": 4, "no bond to the slab": 4}, "contacts_of_bonding_length_between_copies": {"Al–Al": 40}}, "known_errors": ["Against 9 binding energies of H, O and small molecules on Ru, Rh and Ir, derived from measurements, the mean absolute error was 0.33 eV (29% of the mean size) in rev-vdW-DF2, 0.49 (43%) in r²SCAN+rVV10, 0.33 (29%) in optB88-vdW and 0.29 (25%) in RPBE. In rev-vdW-DF2, all of them were too strong. RPBE's error is mostly that of NH₃ and two alkanes, which it binds too weakly or not at all. In rev-vdW-DF2, 7 differences between them of over 0.2 eV (0.61 on average) were 25% off, and 100% had the right sign. So rev-vdW-DF2 missed our pass mark (0.2 eV and 25%, with differences under 50% off and 85% right in sign). Trends between faces are barely tested. No measured case had a halogen, a precursor or a large ligand, or was on Mo or a compound.", "In all 26 whole reactions that were checked against tabulated enthalpies (of metal halides, carbonyls and RuO₄), all four methods put the way from the gaseous precursor to the film too far uphill, by a mean 1.6 to 1.9 eV a molecule (47% to 57% of the mean size). Their spread doesn't show this error, and how it's shared among the steps is unknown.", "That check is of clean faces. Among spectators only two values were checked, water's binding among O on Ru and CO's barrier to burning among O on Rh (with 0.44 of a layer, against the measured 0.5), and the mean absolute error was 0.18 eV (20% of the mean size) in rev-vdW-DF2, 0.33 (37%) in r²SCAN+rVV10, 0.18 (21%) in optB88-vdW and 0.27 (30%) in RPBE. These are too few for a pass.", "A lower arrangement may exist. A fragment that is no step's reactant has seldom had such a start.", "Of 161 random states and tops on covered faces, a search twice as long from another seed found one lower by over 0.1 eV for 29 (18%), by 1.12 eV at most, and only a higher one for 25. It found one for 1 of the 2 that had none.", "In 14 random cases with no spin in the narrower cells, VASP's r²SCAN+rVV10 gave the saddles' heights over their two ends within 0.008 eV of this program's on average (1.0% of their mean size), and 0.04 eV at worst."], "search": "The learned potential PET-MAD relaxed 112 starts, and then 96 changes to the lowest. The starts brought the free molecule down onto the layer, and as that could bond its centre to the surface, 72 more were docked. Another learned potential relaxed the lowest again, with more starts. DFT relaxed 2 of the proposed structures.", "reaction": "RuF5(g) → RuF5*", "its_energy_eV": {"covered": {"rev-vdW-DF2": -7.4, "r²SCAN+rVV10": -7.96, "optB88-vdW": -7.68, "RPBE": -6.09, "range": "1.87 eV, 26% of their mean size (0.56 eV without RPBE)", "signs": "agree"}, "clean": {"rev-vdW-DF2": -8.92, "r²SCAN+rVV10": -9.21, "optB88-vdW": -9.2, "RPBE": -7.77}}, "rise_from_the_clean_face_eV": {"rev-vdW-DF2": 1.52, "r²SCAN+rVV10": 1.25, "optB88-vdW": 1.52, "RPBE": 1.68, "range": "0.43 eV, 29% of their mean size (0.27 eV without RPBE)", "signs": "agree"}, "in_rev-vdW-DF2": {"bonded": "Ru to 3 Al; F to 1 Al (×4)", "bonded_on_the_clean_face": "Ru to 4 Al and 1 Ru; F to 1 Al (×4)", "bonds_to_the_slab_Å": {"Ru1–Al(l)": [2.55, 2.6, 2.69], "F3–Al(l)": [1.77], "F4–Al(l)": [1.78], "F5–Al(l)": [1.75], "F6–Al(l)": [1.77]}, "own_bonds_Å": {"Ru1–F2": 1.92, "Ru1–F3": 2.13, "Ru1–F4": 2.09, "Ru1–F5": 2.14, "Ru1–F6": 2.16}, "bader_charge_e": -3.52, "bader_charges_e": {"Ru1": 0.27, "F2": -0.57, "F3": -0.79, "F4": -0.79, "F5": -0.82, "F6": -0.83}, "work_function_eV": {"the_layer_alone": 4.3, "with_it": 5.69}, "structure_Å": "Ru1 0.00 0.00 4.17; F2 -0.59 0.13 5.99; F3 1.96 -0.43 4.87; F4 0.22 2.08 4.26; F5 -0.22 -2.09 4.56; F6 -2.03 0.55 3.68; Al(l) -0.05 -0.70 1.67; Al(l) 0.98 2.00 2.65; Al(l) 2.30 -0.33 3.13; Al(l) 0.28 -3.01 3.15; Al(l) -2.42 0.87 1.98"}, "doubts": ["Some of these results are doubtful; see the notes after them."], "notes_on_the_results": {"doubts": ["RuF5* moves an atom of the slab or the layer by 1.05 Å, so it doesn't simply lie on the face as that was cut.", "On PET-MAD 40 of 112 starts of RuF5* broke up, so it may split as it lands. Its state is only the lowest that stayed whole.", "On PET-MAD 50 of 112 starts of RuF5* on the clean face broke up, so it may split as it lands. Its state is only the lowest that stayed whole.", "The layer itself may not last. In rev-vdW-DF2 a structure of it in which a copy rose out of contact with the slab lay 0.46 eV lower, and was set aside."]}, "run_times": ["a search for a fragment's layers with the learned potential PET-MAD (108 atoms): 731 s on 16 vCPUs (AMD EPYC).", "anneals by molecular dynamics, and relaxations with a learned potential, and not DFT (100 atoms): 118 s on one shared H100.", "relaxations with a learned potential, and not DFT, 2 runs (100 to 106 atoms): 1 to 30 s each on one shared H100.", "rev-vdW-DF2 relaxation of a slab in our DFT code, 7 runs (100 to 106 atoms): 37 to 356 s each on 16 vCPUs (AMD EPYC, Intel Xeon).", "rev-vdW-DF2 single point on a slab in our DFT code, with a search for lower electronic states, 4 runs (100 to 106 atoms): 85 to 770 s each on 16 vCPUs (AMD EPYC, Intel Xeon).", "a search for a fragment's poses with the learned potential PET-MAD (106 atoms): 1,980 s on 16 vCPUs (Intel Xeon).", "r²SCAN+rVV10 single point on a slab in our DFT code, with a search for lower electronic states, 2 runs (100 to 106 atoms): 182 to 579 s each on 16 vCPUs (Intel Xeon).", "optB88-vdW single point on a slab in our DFT code, with a search for lower electronic states, 2 runs (100 to 106 atoms): 37 to 69 s each on 16 vCPUs (AMD EPYC, Intel Xeon).", "RPBE single point on a slab in our DFT code, with a search for lower electronic states, 2 runs (100 to 106 atoms): 34 to 67 s each on 16 vCPUs (AMD EPYC, Intel Xeon).", "rev-vdW-DF2 force constants of an adsorbate by finite differences in our DFT code (106 atoms): 811 s on 16 vCPUs (Intel Xeon)."]}